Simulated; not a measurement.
{"formula": "C12H10CdN2O4", "space_group": "I4_122", "property": "spin–orbit splittings at the band edges", "method": {"name": "r²SCAN with spin–orbit coupling", "program": "dft", "known_error": "In our tests on 11 semiconductors with no atom heavier than tellurium, r²SCAN's split-off energies were typically 5% under the measured ones (in Carrier and Wei, arXiv:cond-mat/0403409), while its gaps are usually too narrow, and its spin splittings have had only one test against measurement (Sakano et al., arXiv:1205.3005)."}, "notes": ["The bands, and so the gap, were made self-consistent with spin–orbit coupling, with no atom moved.", "Coordinates of k are in the reciprocal axes of the conventional cell.", "The remaining notes are on the crystal's structure and ground state.", "The gap in r²SCAN+rVV10 is typically 20 to 30% too narrow, by our tests."], "values": {"r²SCAN_gap_without_the_coupling_eV": 2.84, "r²SCAN_gap_with_the_coupling_eV": 2.83, "valence_top_at": "near k = (0.04, 0.02, 0.98)", "conduction_bottom_at": "Γ", "valence_spin_splitting_meV": 0, "valence_spin_splitting_coefficient_α_eV_Å": "under 0.05", "conduction_spin_splitting_meV": 0, "conduction_spin_splitting_coefficient_α_eV_Å": "under 0.05"}, "structure": {"cell": {"a": 8.242, "c": 17.449}, "sites": [["N", "8d", 0.199, 0.199, 0], ["H", "8f", 0.0429, 0.25, 0.125], ["H", "16g", 0.0438, 0.133, 0.2964], ["H", "16g", 0.0927, 0.7521, 0.7049], ["Cd", "4a", 0, 0, 0], ["C", "8d", 0.437, 0.437, 0], ["C", "8f", 0.9086, 0.25, 0.125], ["C", "16g", 0.0277, 0.2203, 0.5246], ["C", "16g", 0.1511, 0.166, 0.725], ["O", "16g", 0.1415, 0.6612, 0.3367]], "relaxed_in": "r²SCAN+rVV10", "starting_structure": "a measured one from the Crystallography Open Database"}, "ground_state": {"method": "r²SCAN+rVV10", "program": "dft", "energy_above_hull_meV_per_atom": 193, "magnetic_order": "none"}, "notes_on_the_results": {"notes": ["Without the coupling, neither edge is a threefold level that lies clear of the other bands, so no split-off energy is given.", "Spins at the valence edge: the band's two branches lie within 1 meV of each other. Near the zone-boundary point k = (0, 0, 1) they have no splitting that is linear in k, or one with a coefficient under 0.05 eV Å. The fit gives about 0.015, which is too small to be resolved here.", "Spins at the conduction edge: the band's two branches lie within 1 meV of each other. Near Γ they have no splitting that is linear in k, or one with a coefficient under 0.05 eV Å."]}, "run_times": {"this_property": ["r²SCAN single point (58 atoms, 16 k-points): 20 s on 4 vCPUs (AMD EPYC).", "r²SCAN single point (58 atoms, 75 k-points): 15 s on 16 vCPUs (AMD EPYC).", "r²SCAN single point with band energies, 3 runs (58 atoms, 16 k-points): from 11 s (bands at 6 k-points) to 30 s (bands at 37 k-points) on 16 vCPUs (AMD EPYC), summing to 58 s.", "r²SCAN+SOC single point with band energies (58 atoms, 16 k-points, with a search for the band edges over many further k-points): 2.4 min on 16 vCPUs (AMD EPYC).", "Together these used 59 vCPU-minutes."]}}